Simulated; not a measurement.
{"step": "O2* → 2 O*", "face": "D0₂₃-ZrAl₃(110)", "about": "Part of a network of reactions for the thermal atomic layer deposition of ZrAl3 on itself. The slab was cut from the crystal at rev-vdW-DF2's lattice (a = 4.007, c = 17.296 Å), and is 8.6 Å thick, with its lowest 57% of atoms held and Al outermost. In rev-vdW-DF2 it had the lowest surface energy of 26 endings of 5 low-index faces that aren't polar, each in its smallest cell, at chemical potentials midway between those of the film's equilibria with its two neighbouring solids. In rev-vdW-DF2's tests of this slab with Cl, CO and an adatom, a finer k-mesh than the energies' moved an energy of adsorption by up to 0.03 eV (1.9%), a wider cell (where the site was the same) by 0.01 eV (0.7%), and more held layers by 0.05 eV (3.6%), where the percentages are of those energies' mean size. The film is taken to be this form of the crystal, though it may grow in another, or be amorphous.", "method": "Plane-wave PAW DFT in our DFT code. rev-vdW-DF2 made the structures and vibrations, from starts that learned potentials proposed, and r²SCAN+rVV10, optB88-vdW and RPBE are single points on those structures. optB88-vdW is close kin to rev-vdW-DF2, so their agreement shows little, and RPBE has no dispersion, so it binds large fragments too weakly. A star marks what is adsorbed. Each fragment is alone in its cell on a clean face, where a film that grows is crowded and rough. Energies are electronic, with no zero-point energy unless they say so. The slab is Al66Zr18, with its lowest 48 atoms held, in a cell of 1.47 nm² by 22.5 Å, with a dipole correction. Its k-mesh is 2×2 shifted for structures and 3×3 shifted for energies, which are extrapolated from a Gaussian smearing of 0.2 eV. Each energy had a search for lower electronic states. rev-vdW-DF2's also tested for a magnet, and the other methods have spin only where it found one. Wavenumbers are with the slab held still, so by the reduced mass the stretch of a bond to one of its atoms is too low, by up to about half where that atom is much the lighter. Reactants and products are each at their lowest found, and apart, from runs that aren't among those timed here. For a metal complex that any cycle doses, a whole silane, H2, O2, O3 and N2O, that is only among the forms in which it lands from the gas. Free molecules and solids were relaxed in rev-vdW-DF2 too, in cells and meshes of their own, and each method has one cutoff for them and the slab. Atoms count as bonded within 1.22 times the sum of their covalent radii plus 0.1 Å, and hollows of different stacking aren't told apart.", "search": "The learned potential PET-MAD began 18 scans and 40 guesses with the bonds half made, and refined the lowest, which it also tried at 24 other places. Another learned potential climbed from 32 copies of the lowest tops. DFT tried 2 of the lowest paths, and a lower one may exist. Moves between sites and conformers are taken to be faster than the step. One calculator jumped between all these structures, which is the likely cause of any warning on its trajectory's energy.", "known_errors": ["Against 15 barriers of small molecules on Ru, Rh, Ir and NiAl, derived from measurements (three are those of functionals that match molecular beams, one of them RPBE), the mean absolute error was 0.41 eV (46% of the mean size) in rev-vdW-DF2, 0.50 (55%) in r²SCAN+rVV10, 0.35 (39%) in optB88-vdW and 0.16 (18%) in RPBE. On average rev-vdW-DF2 put the 7 from the gas 0.56 eV (77%) too low, the 5 splittings on the surface 0.29 eV (31%) too low and the 3 recombinations 0.28 eV (22%) too high. In rev-vdW-DF2, 29 differences between them of over 0.2 eV (0.87 on average) were 58% off, and 86% had the right sign. So rev-vdW-DF2 missed our pass mark (0.2 eV and 25%, with differences under 50% off and 85% right in sign). RPBE met it. Trends between faces are barely tested. No measured case had a halogen, a precursor or a large ligand, or was on Mo or a silicide.", "A random 162 steps were searched again on PET-MAD alone, about three times as hard and from another seed. In rev-vdW-DF2 its top was over 0.1 eV lower (about 14% of a typical barrier) in 24, and that much higher in 11. Only 10 of the lower ones were converged saddles that lead to the products, and those were at most 0.5 eV lower.", "As a test of the program alone, VASP made r²SCAN+rVV10 single points on the same structures for 1099 steps of smaller fragments without spin. Its barriers differed from our DFT code's by a mean 0.004 eV (0.6% of their mean size), and by at most 0.03."], "outcome": "On the lowest proposed path DFT found no saddle, and its start relaxed straight to the products. The top is no stationary point: DFT relaxed it with its reacting coordinates held where PET-MAD's path was highest, and with springs on any other bond within the adsorbate that was about to part.", "top_above_the_free_molecule_eV": {"rev-vdW-DF2": -3.3, "r²SCAN+rVV10": -3.2, "optB88-vdW": -3.46, "RPBE": -2.61, "range": "0.85 eV, 27% of their mean size (0.26 eV without RPBE)", "signs": "agree"}, "rates": {"about": "By transition-state theory, at kT/h over the highest in free energy of the top and the two sides, with no tunnelling, diffusion or count of equivalent paths. Where two fragments meet, a constant is per site, and is to be multiplied by both coverages. The adsorbate's atoms vibrate harmonically on a rigid slab, with imaginary modes and those under 50 cm⁻¹ raised to that, which understates the entropy of what is loosely bound.", "°C": [200, 300, 400], "backward": {"rev-vdW-DF2_zero_point_change_to_the_top_eV": -0.04, "rev-vdW-DF2_prefactor_over_the_top_at_300_°C_per_s": "1.6e+13", "log10_rate_constant_per_s": {"rev-vdW-DF2": [-42.8, -33.0, -26.1], "r²SCAN+rVV10": [-46.0, -35.6, -28.3], "optB88-vdW": [-44.0, -34.0, -26.9], "RPBE": [-39.0, -29.9, -23.4], "range": [7.0, 5.7, 4.9], "range_without_RPBE": [3.2, 2.6, 2.2]}}}, "in_rev-vdW-DF2": {"apart": {"O*": "O to 2 Al and 1 Zr"}, "along_the_path": {"top": {"eV_against_the_top_on_the_structures_mesh": 0.0, "parting_O1–O2_Å": 1.56, "bonded": "O to 1 Al; O to 2 Al"}, "after": {"eV_against_the_top_on_the_structures_mesh": -4.99, "parting_O1–O2_Å": 2.75, "bonded": "O to 2 Al and 1 Zr; O to 3 Al"}}, "at_the_top": {"bonds_to_the_slab_Å": {"O1–Al(s)": [1.79], "O2–Al(s)": [1.83, 1.94]}, "own_bonds_Å": {"O1–O2": 1.56}, "bader_charge_e": -1.83, "bader_charges_e": {"O1": -0.81, "O2": -1.02}, "work_function_eV": {"clean": 4.21, "with_it": 4.48}, "largest_move_of_a_slab_atom_Å": 0.31, "wavenumbers_cm-1": "108i 151 215 412 460 630", "structure_Å": "O1 0.00 0.00 1.35; O2 -1.52 0.29 1.14; Al(s) -0.20 1.37 0.22; Al(s) -2.27 -0.96 0.05"}}, "notes": ["O2* has no energy, as it relaxed to 2 O*."], "doubts": ["Some of these results are doubtful; see the notes after them."], "notes_on_the_results": {"doubts": ["On PET-MAD the molecule broke as it landed in 32 of 40 tries, so it probably also has a faster way to split than this one."]}, "run_times": ["a search for a fragment's poses with the learned potential PET-MAD (86 atoms): 403 s on 16 vCPUs (Intel Xeon).", "a search for a step's saddles with the learned potential PET-MAD (86 atoms): 936 s on 16 vCPUs (AMD EPYC).", "rev-vdW-DF2 search for a saddle and its ends in our DFT code, with the learned potential PET-MAD choosing the steps (86 atoms): 2,142 s on 16 vCPUs (Intel Xeon).", "rev-vdW-DF2 relaxation of a slab in our DFT code (84 atoms): 34 s on 16 vCPUs (Intel Xeon).", "rev-vdW-DF2 single point on a slab in our DFT code, with a search for lower electronic states, 3 runs (84 to 86 atoms): 20 to 526 s each on 16 vCPUs (AMD EPYC, Intel Xeon).", "r²SCAN+rVV10 single point on a slab in our DFT code, with a search for lower electronic states, 2 runs (84 to 86 atoms): 74 to 181 s each on 16 vCPUs (AMD EPYC, Intel Xeon).", "optB88-vdW single point on a slab in our DFT code, with a search for lower electronic states, 2 runs (84 to 86 atoms): 63 to 95 s each on 16 vCPUs (Intel Xeon).", "RPBE single point on a slab in our DFT code, with a search for lower electronic states, 2 runs (84 to 86 atoms): 25 to 33 s each on 16 vCPUs (AMD EPYC, Intel Xeon).", "searches for saddles and their ends with a learned potential, and not DFT (86 atoms): 40 s on one shared H100.", "rev-vdW-DF2 force constants of an adsorbate by finite differences in our DFT code (86 atoms): 204 s on 16 vCPUs (Intel Xeon)."]}